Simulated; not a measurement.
{"formula": "Tl2CeI6", "space_group": "R-3", "property": "band gap under pressure", "method": {"name": "r²SCAN+rVV10, from cells of slightly less and more volume with the shape and atoms relaxed, at 0 K", "program": "dft", "known_error": "In our tests of r²SCAN on nine mostly stiff crystals without moments, the gap's dE/d ln V was on average 1.0 eV from the measured one and its dE/dP 7 meV per GPa, though a soft crystal's error per GPa can be many times that."}, "notes": ["Its molecules, chains or layers are only weakly bound to one another, so the modulus, and any slope per GPa, is rough.", "The slopes leave out spin–orbit coupling, which can change them.", "The remaining notes are on the crystal's structure and ground state.", "r²SCAN leaves the 4f electron of trivalent Ce at the Fermi level, which can make an insulator a metal. A partly filled 4f shell has several states in r²SCAN, and a calculation can end in one that is up to 0.1 eV per atom above the lowest.", "Without spin–orbit coupling, the gap in r²SCAN+rVV10 of a halide of Tl or Pb is typically about 10% too narrow."], "caution": "Some of these results are doubtful; see the notes after them.", "values": {"gap_slope_with_pressure_meV_per_GPa": -27.0, "gap_slope_with_log_volume_eV": 0.33, "least_direct_gap_slope_with_log_volume_eV": 0.31, "hydrostatic_bulk_modulus_GPa": 12.3}, "structure": {"cell": {"a": 8.261, "c": 19.684}, "sites": [["Tl", "6c", 0, 0, 0.2977], ["Ce", "3a", 0, 0, 0], ["I", "18f", 0.0665, 0.3287, 0.087]], "relaxed_in": "r²SCAN+rVV10", "starting_structure": "a calculated one, made by putting other elements into a structure from the Materials Project or the Crystallography Open Database and relaxing it with the learned potential PET-OMat"}, "ground_state": {"method": "r²SCAN+rVV10", "program": "dft", "energy_above_hull_meV_per_atom": 44, "band_gap_eV": 0.92, "band_gap_with_spin_orbit_eV": 0.83, "magnetic_order": "none"}, "notes_on_the_results": {"notes": ["With 2% less and more volume (steps of 0.02 in ln V), and the shape and atoms relaxed, the pressure changes by +0.27 and −0.23 GPa, which is a bulk modulus of 12.3 GPa. Each 1% of volume changes a by 0.25% and c by 0.50%.", "The r²SCAN+rVV10 gap changes by −6 meV when squeezed and by +7 meV when stretched, so dE/d ln V is 0.33 eV and dE/dP is −27.0 meV per GPa.", "The least direct gap changes by −5 meV when squeezed and by +7 meV when stretched, so its dE/d ln V is 0.31 eV and its dE/dP is −25.3 meV per GPa.", "A slope of under 1 eV in the volume is within the method's error, so even its sign is unsure.", "The remaining notes are on the crystal's structure and ground state.", "The crystal's relaxation moved far from the starting structure.", "Another structure of this formula, one from Alexandria in space group P2_1/c, lies 19 meV per atom below the crystal.", "Its Ce comes out tetravalent, with no moment, which is doubtful in a compound without N, O, F or Cl: in our tests Ce was trivalent in all 30 such compounds that had a gap and a measured structure, though most of their formulas ask for that. So the real crystal, if it exists, may have moments on Ce, and then a narrower gap or none, whatever the method's usual error."]}, "run_times": {"this_property": ["r²SCAN+rVV10 relaxation in a fixed cell, 5 runs (9 atoms, 5×5×5 k-mesh): from 4 s (1 step) to 31 s (4 steps) on 16 vCPUs, summing to 88 s.", "r²SCAN+rVV10 single point with band energies, 3 runs (9 atoms, 4×4×4 k-mesh, bands at 17 k-points): 23 to 24 s each on 4 vCPUs (Intel Xeon), summing to 71 s.", "Together these used 28 vCPU-minutes."]}}